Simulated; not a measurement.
{"series": "The ions of IrFX, in the gas", "what_changes": "the ligand X", "about": "These values are gathered from the members' own records, and the series may have further members that aren't given here. A pair of members is compared in the methods that have both. The methods disagree on it if two put it in opposite orders, each by more than any stated margin, and it's otherwise too close to tell if one is within that margin. Signs are counted likewise. A percentage is null where the mean size is within the margin. Agreement between methods doesn't show that they're right.", "quantities": [{"quantity": "the vertical ionisation energy, in eV", "methods_and_checks": ["Single points in PySCF, in a triple-zeta basis with diffuse functions (quadruple zeta for CCSD(T)), on ωB97X-D3(BJ) structures, with a shared spin–orbit shift and, unless the value is vertical, zero-point energy. A member may never have been made. The check that follows covers only the members that are marked as within it. On 24 measured vertical ionisation energies of transition metals' compounds (d⁰ and d¹⁰ halides and oxides, metallocenes and two carbonyls), ωB97M-V is off by a mean of 0.22 eV (2.3%), which passes the limit of 5% that was set beforehand, as do its trends."], "members": [{"member": "IrHF (X = H)", "note": "The quartet of IrHF lies too close to its doublet to be sure of its spin.", "ωB97M-V": 9.54, "PBE0-D3(BJ)": 9.5, "r²SCAN-D4": 9.44, "B2GP-PLYP-D3(BJ)": 9.57, "CCSD(T)": 9.53}, {"member": "IrMeF (X = Me)", "note": "IrMeF has 1 further Ir–H contact at a bonding distance (1.93 Å). The quartet of IrMeF lies too close to its doublet to be sure of its spin.", "ωB97M-V": 9.09, "PBE0-D3(BJ)": 9.04, "r²SCAN-D4": 9.01, "B2GP-PLYP-D3(BJ)": 9.19, "CCSD(T)": 9.18}, {"member": "IrF2 (X = F)", "ωB97M-V": 10.76, "PBE0-D3(BJ)": 10.53, "r²SCAN-D4": 10.16, "B2GP-PLYP-D3(BJ)": 10.62, "CCSD(T)": 10.57}, {"member": "IrFCl (X = Cl)", "ωB97M-V": 10.33, "PBE0-D3(BJ)": 10.07, "r²SCAN-D4": 10.01, "B2GP-PLYP-D3(BJ)": 10.2, "CCSD(T)": 10.24}, {"member": "IrF(NH2) (X = NH2, amido)", "note": "In the reference determinant of CCSD(T), IrF(NH2)⁺ at the neutral's structure is a mixture of spins (⟨S²⟩ is 2.23, against 2.00 for a pure triplet), which makes CCSD(T) and B2GP-PLYP-D3(BJ) less sure. The quartet of IrF(NH2) lies too close to its doublet to be sure of its spin. Its own record has more doubts.", "ωB97M-V": 9.05, "PBE0-D3(BJ)": 9.0, "r²SCAN-D4": 9.07, "B2GP-PLYP-D3(BJ)": 9.35, "CCSD(T)": 9.15}], "agreement": {"margin": 0.05, "all methods": {"on_each_member's_sign": {"agree": 5, "disagree": 0}, "on_each_pair's_order": {"agree": 9, "disagree": 0, "too_close_to_tell": 1}}, "PBE0-D3(BJ) against ωB97M-V": {"on_each_member's_sign": {"agree": 5, "disagree": 0}, "on_each_pair's_order": {"agree": 9, "disagree": 0, "too_close_to_tell": 1}, "mean_difference": -0.126, "mean_absolute_difference_as_percent_of_the_mean_size": 1.3, "mean_absolute_difference_in_changes_between_members_as_percent_of_their_mean_size": 13.3}, "r²SCAN-D4 against ωB97M-V": {"on_each_member's_sign": {"agree": 5, "disagree": 0}, "on_each_pair's_order": {"agree": 9, "disagree": 0, "too_close_to_tell": 1}, "mean_difference": -0.216, "mean_absolute_difference_as_percent_of_the_mean_size": 2.3, "mean_absolute_difference_in_changes_between_members_as_percent_of_their_mean_size": 31.8}, "B2GP-PLYP-D3(BJ) against ωB97M-V": {"on_each_member's_sign": {"agree": 5, "disagree": 0}, "on_each_pair's_order": {"agree": 9, "disagree": 0, "too_close_to_tell": 1}, "mean_difference": 0.032, "mean_absolute_difference_as_percent_of_the_mean_size": 1.4, "mean_absolute_difference_in_changes_between_members_as_percent_of_their_mean_size": 23.8}, "CCSD(T) against ωB97M-V": {"on_each_member's_sign": {"agree": 5, "disagree": 0}, "on_each_pair's_order": {"agree": 9, "disagree": 0, "too_close_to_tell": 1}, "mean_difference": -0.02, "mean_absolute_difference_as_percent_of_the_mean_size": 1.0, "mean_absolute_difference_in_changes_between_members_as_percent_of_their_mean_size": 16.3}}}, {"quantity": "the adiabatic ionisation energy, in eV", "methods_and_checks": ["Single points in PySCF, in a triple-zeta basis with diffuse functions (quadruple zeta for CCSD(T)), on ωB97X-D3(BJ) structures, with a shared spin–orbit shift and, unless the value is vertical, zero-point energy. A member may never have been made. Each ion has the lowest form that any start reached. Other isomers weren't searched for, and may lie lower. The check that follows covers only the members that are marked as within it. On 23 measured adiabatic ionisation energies of transition metals' compounds (small oxides, carbonyls, Cp compounds and three monofluorides), ωB97M-V is off by a mean of 0.22 eV (2.9%), which passes the limit of 5% that was set beforehand, as do its trends."], "members": [{"member": "IrHF (X = H)", "note": "The quartet of IrHF lies too close to its doublet to be sure of its spin.", "ωB97M-V": 9.39, "PBE0-D3(BJ)": 9.34, "r²SCAN-D4": 9.3, "B2GP-PLYP-D3(BJ)": 9.42, "CCSD(T)": 9.4}, {"member": "IrMeF (X = Me)", "note": "IrMeF has 1 further Ir–H contact at a bonding distance (1.93 Å). IrMeF⁺ has 1 stretched or broken C–H bond (2.25 Å) and 1 new Ir–H contact at a bonding distance (1.80 Å). So this value isn't comparable with an intact ion's. The quartet of IrMeF lies too close to its doublet to be sure of its spin.", "ωB97M-V": 8.71, "PBE0-D3(BJ)": 8.59, "r²SCAN-D4": 8.33, "B2GP-PLYP-D3(BJ)": 8.33, "CCSD(T)": 8.41}, {"member": "IrF2 (X = F)", "ωB97M-V": 10.7, "PBE0-D3(BJ)": 10.46, "r²SCAN-D4": 10.11, "B2GP-PLYP-D3(BJ)": 10.56, "CCSD(T)": 10.53}, {"member": "IrFCl (X = Cl)", "ωB97M-V": 10.28, "PBE0-D3(BJ)": 10.02, "r²SCAN-D4": 9.97, "B2GP-PLYP-D3(BJ)": 10.16, "CCSD(T)": 10.21}, {"member": "IrF(NH2) (X = NH2, amido)", "note": "The quartet of IrF(NH2) lies too close to its doublet to be sure of its spin. In the reference determinant of B2GP-PLYP-D3(BJ), IrF(NH2) is a mixture of spins (⟨S²⟩ is 1.01, against 0.75 for a pure doublet), which makes B2GP-PLYP-D3(BJ) less sure. Its own record has more doubts.", "ωB97M-V": 9.04, "PBE0-D3(BJ)": 8.98, "r²SCAN-D4": 9.06, "B2GP-PLYP-D3(BJ)": 9.3, "CCSD(T)": 9.15}], "agreement": {"margin": 0.05, "all methods": {"on_each_member's_sign": {"agree": 5, "disagree": 0}, "on_each_pair's_order": {"agree": 10, "disagree": 0}}, "PBE0-D3(BJ) against ωB97M-V": {"on_each_member's_sign": {"agree": 5, "disagree": 0}, "on_each_pair's_order": {"agree": 10, "disagree": 0}, "mean_difference": -0.146, "mean_absolute_difference_as_percent_of_the_mean_size": 1.5, "mean_absolute_difference_in_changes_between_members_as_percent_of_their_mean_size": 11.5}, "r²SCAN-D4 against ωB97M-V": {"on_each_member's_sign": {"agree": 5, "disagree": 0}, "on_each_pair's_order": {"agree": 10, "disagree": 0}, "mean_difference": -0.27, "mean_absolute_difference_as_percent_of_the_mean_size": 2.9, "mean_absolute_difference_in_changes_between_members_as_percent_of_their_mean_size": 28.9}, "B2GP-PLYP-D3(BJ) against ωB97M-V": {"on_each_member's_sign": {"agree": 5, "disagree": 0}, "on_each_pair's_order": {"agree": 10, "disagree": 0}, "mean_difference": -0.07, "mean_absolute_difference_as_percent_of_the_mean_size": 1.9, "mean_absolute_difference_in_changes_between_members_as_percent_of_their_mean_size": 27.8}, "CCSD(T) against ωB97M-V": {"on_each_member's_sign": {"agree": 5, "disagree": 0}, "on_each_pair's_order": {"agree": 10, "disagree": 0}, "mean_difference": -0.084, "mean_absolute_difference_as_percent_of_the_mean_size": 1.4, "mean_absolute_difference_in_changes_between_members_as_percent_of_their_mean_size": 19.2}}}, {"quantity": "the adiabatic electron affinity, in eV", "methods_and_checks": ["Single points in PySCF, in a triple-zeta basis with diffuse functions (quadruple zeta for CCSD(T)), on ωB97X-D3(BJ) structures, with a shared spin–orbit shift and, unless the value is vertical, zero-point energy. A member may never have been made. Each ion has the lowest form that any start reached. Other isomers weren't searched for, and may lie lower. The check that follows covers only the members that are marked as within it. On 36 measured adiabatic electron affinities of transition metals' compounds (mostly oxides and carbonyls, with only two halides), ωB97M-V is off by a mean of 0.20 eV (9.8%), which passes the limit of 12% that was set beforehand, as do its trends."], "members": [{"member": "IrHF (X = H)", "note": "The quartet of IrHF lies too close to its doublet to be sure of its spin.", "ωB97M-V": 2.57, "PBE0-D3(BJ)": 2.51, "r²SCAN-D4": 2.59, "B2GP-PLYP-D3(BJ)": 2.63, "CCSD(T)": 2.64}, {"member": "IrMeF (X = Me)", "note": "IrMeF has 1 further Ir–H contact at a bonding distance (1.93 Å). IrMeF⁻ has 1 stretched or broken C–H bond (2.21 Å). So this value isn't comparable with an intact ion's. The methods disagree on the spin of IrMeF⁻: the triplet is lower in ωB97M-V, by up to 0.08 eV. The relaxed IrMeF⁻ is taken as the singlet in every method. ωB97M-V is 0.45 eV from CCSD(T) for this value, so the main value is unsure. Its own record has more doubts.", "ωB97M-V": 2.06, "PBE0-D3(BJ)": 2.13, "r²SCAN-D4": 2.29, "B2GP-PLYP-D3(BJ)": 2.52, "CCSD(T)": 2.52}, {"member": "IrF2 (X = F)", "note": "In r²SCAN-D4 the adiabatic affinity is above the vertical detachment energy, by up to 0.21 eV in electronic energy, which a method's own lowest structures and states couldn't give. These are single points on ωB97X-D3(BJ)'s, so at least one of the two values is poor there.", "ωB97M-V": 2.5, "PBE0-D3(BJ)": 2.55, "r²SCAN-D4": 2.8, "B2GP-PLYP-D3(BJ)": 2.72, "CCSD(T)": 2.78}, {"member": "IrFCl (X = Cl)", "ωB97M-V": 2.77, "PBE0-D3(BJ)": 2.73, "r²SCAN-D4": 2.68, "B2GP-PLYP-D3(BJ)": 2.84, "CCSD(T)": 2.86}, {"member": "IrF(NH2) (X = NH2, amido)", "note": "The quartet of IrF(NH2) lies too close to its doublet to be sure of its spin. In the reference determinant of B2GP-PLYP-D3(BJ), IrF(NH2) is a mixture of spins (⟨S²⟩ is 1.01, against 0.75 for a pure doublet), which makes B2GP-PLYP-D3(BJ) less sure.", "ωB97M-V": 1.9, "PBE0-D3(BJ)": 1.83, "r²SCAN-D4": 1.76, "B2GP-PLYP-D3(BJ)": 1.93, "CCSD(T)": 1.92}], "agreement": {"margin": 0.05, "all methods": {"on_each_member's_sign": {"agree": 5, "disagree": 0}, "on_each_pair's_order": {"agree": 8, "disagree": 2}}, "PBE0-D3(BJ) against ωB97M-V": {"on_each_member's_sign": {"agree": 5, "disagree": 0}, "on_each_pair's_order": {"agree": 9, "disagree": 0, "too_close_to_tell": 1}, "mean_difference": -0.01, "mean_absolute_difference_as_percent_of_the_mean_size": 2.5, "mean_absolute_difference_in_changes_between_members_as_percent_of_their_mean_size": 17.3}, "r²SCAN-D4 against ωB97M-V": {"on_each_member's_sign": {"agree": 5, "disagree": 0}, "on_each_pair's_order": {"agree": 8, "disagree": 2}, "mean_difference": 0.064, "mean_absolute_difference_as_percent_of_the_mean_size": 6.6, "mean_absolute_difference_in_changes_between_members_as_percent_of_their_mean_size": 53.3}, "B2GP-PLYP-D3(BJ) against ωB97M-V": {"on_each_member's_sign": {"agree": 5, "disagree": 0}, "on_each_pair's_order": {"agree": 9, "disagree": 1}, "mean_difference": 0.168, "mean_absolute_difference_as_percent_of_the_mean_size": 7.1, "mean_absolute_difference_in_changes_between_members_as_percent_of_their_mean_size": 45.3}, "CCSD(T) against ωB97M-V": {"on_each_member's_sign": {"agree": 5, "disagree": 0}, "on_each_pair's_order": {"agree": 9, "disagree": 1}, "mean_difference": 0.184, "mean_absolute_difference_as_percent_of_the_mean_size": 7.8, "mean_absolute_difference_in_changes_between_members_as_percent_of_their_mean_size": 48.4}}}, {"quantity": "the peak of the total cross section for ionisation by electrons, in Å²", "methods_and_checks": ["The binary-encounter-Bethe (BEB) model, on PySCF's Hartree–Fock orbitals with its threshold moved to DFT's ionisation energy, or on G₀W₀'s levels from ωB97X-D3(BJ). Both have core potentials beyond Ne. On 1 measured peak cross section of a transition metal's compound, BEB on Hartree–Fock's levels is off by 0.30 Å² (2.0%), but that is too few to judge."], "members": [{"member": "IrHF (X = H)", "note": "The quartet of IrHF lies too close to its doublet to be sure of its spin.", "BEB on Hartree–Fock's levels": 7.36, "BEB on G₀W₀'s levels": 8.6}, {"member": "IrMeF (X = Me)", "note": "IrMeF has 1 further Ir–H contact at a bonding distance (1.93 Å). The quartet of IrMeF lies too close to its doublet to be sure of its spin.", "BEB on Hartree–Fock's levels": 9.38, "BEB on G₀W₀'s levels": 11.2}, {"member": "IrF2 (X = F)", "BEB on Hartree–Fock's levels": 6.85, "BEB on G₀W₀'s levels": 8.43}, {"member": "IrFCl (X = Cl)", "BEB on Hartree–Fock's levels": 8.4, "BEB on G₀W₀'s levels": 10.0}, {"member": "IrF(NH2) (X = NH2, amido)", "note": "The quartet of IrF(NH2) lies too close to its doublet to be sure of its spin. In the reference determinant of B2GP-PLYP-D3(BJ), IrF(NH2) is a mixture of spins (⟨S²⟩ is 1.01, against 0.75 for a pure doublet), which makes B2GP-PLYP-D3(BJ) less sure.", "BEB on Hartree–Fock's levels": 8.76, "BEB on G₀W₀'s levels": 10.7}], "agreement": {"BEB on G₀W₀'s levels against BEB on Hartree–Fock's levels": {"on_each_member's_sign": {"agree": 5, "disagree": 0}, "on_each_pair's_order": {"agree": 10, "disagree": 0}, "mean_difference": 1.64, "mean_absolute_difference_as_percent_of_the_mean_size": 20.1, "mean_absolute_difference_in_changes_between_members_as_percent_of_their_mean_size": 25.4}}}, {"quantity": "the mean static electronic polarisability, in Å³", "methods_and_checks": ["ωB97M-V without its VV10 term, in PySCF, with all electrons in x2c-TZVPPall and diffuse functions. The polarisability is the electronic part alone, from the dipole in small static fields. The check that follows covers only the members that are marked as within it. On 16 measured polarisabilities (of hydrides, halides, three metallocenes and OsO4), ωB97M-V is off by a mean of 0.31 Å³ (3.6%), which passes the limit of 6% that was set beforehand, as do its trends."], "members": [{"member": "IrHF (X = H)", "note": "The quartet of IrHF lies too close to its doublet to be sure of its spin.", "ωB97M-V": 5.71}, {"member": "IrMeF (X = Me)", "note": "IrMeF has 1 further Ir–H contact at a bonding distance (1.93 Å). The quartet of IrMeF lies too close to its doublet to be sure of its spin.", "ωB97M-V": 8.14}, {"member": "IrF2 (X = F)", "ωB97M-V": 4.98}, {"member": "IrFCl (X = Cl)", "ωB97M-V": 7.59}, {"member": "IrF(NH2) (X = NH2, amido)", "note": "The quartet of IrF(NH2) lies too close to its doublet to be sure of its spin. In the reference determinant of B2GP-PLYP-D3(BJ), IrF(NH2) is a mixture of spins (⟨S²⟩ is 1.01, against 0.75 for a pure doublet), which makes B2GP-PLYP-D3(BJ) less sure.", "ωB97M-V": 7.48}]}]}